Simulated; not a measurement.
{"formula": "CaCeAs2", "space_group": "R-3m", "property": "band gap", "method": {"name": "HSE06, without phonons or spin–orbit coupling, but for the values that name the coupling", "program": "dft", "known_error": "In our three tests on gaps that end in an empty f level, HSE06 without spin–orbit coupling lay 0 to 1.1 eV above the measured optical gap."}, "notes": ["Coordinates of k are in the reciprocal axes of the conventional cell.", "The remaining notes are on the crystal's structure and ground state.", "r²SCAN leaves the 4f electron of trivalent Ce at the Fermi level, which can make an insulator a metal. A partly filled 4f shell has several states in r²SCAN, and a calculation can end in one that is up to 0.1 eV per atom above the lowest."], "caution": "The crystal's structure or ground state is in some doubt; see the notes after the results.", "structure": {"cell": {"a": 4.23, "c": 20.334}, "sites": [["Ca", "3a", 0, 0, 0], ["Ce", "3b", 0, 0, 0.5], ["As", "6c", 0, 0, 0.2449]], "relaxed_in": "r²SCAN+rVV10", "starting_structure": "a calculated one from the Alexandria database"}, "values": {"band_gap_eV": 1.06, "gap_type": "indirect", "valence_top_at": "Γ", "conduction_bottom_at": "zone-boundary point k = (0, 0.5, 1)", "least_direct_gap_eV": 1.51, "least_direct_gap_at": "zone-boundary point k = (0, 0.5, 1)", "band_gap_with_spin_orbit_eV": 1.0}, "ground_state": {"method": "r²SCAN+rVV10", "program": "dft", "energy_above_hull_meV_per_atom": 0, "band_gap_eV": 0.72, "magnetic_order": "none"}, "notes_on_the_results": {"notes": ["The gap with spin–orbit coupling is HSE06's, less the 0.06 eV that the coupling takes from the gap in r²SCAN on this structure.", "The remaining notes are on the crystal's structure and ground state.", "Its Ce comes out tetravalent, with no moment, which is doubtful in a compound without N, O, F or Cl: in our tests Ce was trivalent in all 30 such compounds that had a gap and a measured structure, though most of their formulas ask for that. So the real crystal, if it exists, may have moments on Ce, and then a narrower gap or none, whatever the method's usual error."]}, "run_times": {"this_property": ["HSE06 single point with band energies (4 atoms, 196 k-points, bands at 3 k-points): 58 s on 16 vCPUs (AMD EPYC).", "r²SCAN single point, 2 runs (4 atoms): 4 s (108 k-points) and 5 s (392 k-points) on 4 vCPUs (AMD EPYC).", "r²SCAN single point with band energies, 2 runs (4 atoms, 242 k-points): 4 s (bands at 18 k-points) and 14 s (bands at 150 k-points) on 4 vCPUs (AMD EPYC).", "r²SCAN+SOC single point with band energies (4 atoms, 196 k-points, with a search for the band edges over many further k-points): 10 s on 16 vCPUs (AMD EPYC).", "Together these used 20 vCPU-minutes.", "Of these, the runs added for a study of the band edges with spin–orbit coupling (methods run: r²SCAN, r²SCAN+SOC) used 4.5 vCPU-minutes.", "A calculation may also rest on runs that weren't added for it."]}}